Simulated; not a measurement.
{"series": "Exchange of hydroxide, oxide or water for C₂H₈O₇P₂, to give Zr(IV) with 1 × 1-hydroxyethane-1,1-diphosphonate, at a net charge of q", "what_changes": "the net charge q, by protons", "about": "These values are gathered from the members' own records, and the series may have further members that aren't given here. A pair of members is compared in the methods that have both. The methods disagree on it if two put it in opposite orders, each by more than any stated margin, and it's otherwise too close to tell if one is within that margin. Signs are counted likewise. A percentage is null where the mean size is within the margin. Agreement between methods doesn't show that they're right.", "quantities": [{"quantity": "log₁₀ K of exchange, with 12 outer waters", "methods_and_checks": ["Single points in def2-TZVPD and SMD water, with any CCSD(T) in a local approximation (DLPNO) and near its basis limit, on B3LYP-D4's structures and vibrations of the lowest forms that a learned potential proposed, at 25 °C. Any CCSD(T) has ωB97M-V's outer waters. All methods share their arrangements, which scatter by about 6 kJ/mol a solute, so small differences between members may be chance. We found too few measured constants of this sort to check it. As a rough guide, this is the check of our binding constants. Against 553 binding constants that were measured, or follow from measured constants, ωB97M-V's values with 12 outer waters were 2.5 powers of ten off on average (50% of their mean size), with a mean error of +1.8."], "members": [{"member": "q = +2", "note": "[Zr(OH)₂(H₂O)₆]²⁺ + C₂H₈O₇P₂ ⇌ [Zr(C₂H₆O₇P₂)(H₂O)₆]²⁺ + 2 H₂O.", "ωB97M-V": 7.1, "PBE0-D3(BJ)": 8.2, "r²SCAN-D4": 4.9}, {"member": "q = 0", "note": "[Zr(OH)₄(H₂O)₂] + C₂H₈O₇P₂ ⇌ [Zr(C₂H₅O₇P₂)(OH)(H₂O)₄] + H₂O.", "ωB97M-V": 17.2, "PBE0-D3(BJ)": 13.1, "r²SCAN-D4": 12.7}], "agreement": {"margin": 0.5, "all methods": {"on_each_member's_sign": {"agree": 2, "disagree": 0}, "on_each_pair's_order": {"agree": 1, "disagree": 0}}, "PBE0-D3(BJ) against ωB97M-V": {"on_each_member's_sign": {"agree": 2, "disagree": 0}, "on_each_pair's_order": {"agree": 1, "disagree": 0}, "mean_difference": -1.5, "mean_absolute_difference_as_percent_of_the_mean_size": 21.4, "mean_absolute_difference_in_changes_between_members_as_percent_of_their_mean_size": 51.5}, "r²SCAN-D4 against ωB97M-V": {"on_each_member's_sign": {"agree": 2, "disagree": 0}, "on_each_pair's_order": {"agree": 1, "disagree": 0}, "mean_difference": -3.35, "mean_absolute_difference_as_percent_of_the_mean_size": 27.6, "mean_absolute_difference_in_changes_between_members_as_percent_of_their_mean_size": 22.8}}}, {"quantity": "log₁₀ K of exchange, with no outer waters", "methods_and_checks": ["Single points in def2-TZVPD and SMD water, with any CCSD(T) in a local approximation (DLPNO) and near its basis limit, on B3LYP-D4's structures and vibrations of the lowest forms that a learned potential proposed, at 25 °C. Each species' form was chosen by ωB97M-V, allowing for outer waters, and so needn't be its lowest without them, or in another method. We found too few measured constants of this sort to check it. As a rough guide, this is the check of our binding constants. Against 553 binding constants that were measured, or follow from measured constants, ωB97M-V's values with no outer waters were 9.3 powers of ten off on average (185% of their mean size), with a mean error of +9.3."], "members": [{"member": "q = +2", "note": "[Zr(OH)₂(H₂O)₆]²⁺ + C₂H₈O₇P₂ ⇌ [Zr(C₂H₆O₇P₂)(H₂O)₆]²⁺ + 2 H₂O.", "ωB97M-V": 16.2, "PBE0-D3(BJ)": 16.7, "r²SCAN-D4": 14.6, "LC-ωPBE-D3(BJ)": 18.5}, {"member": "q = 0", "note": "[Zr(OH)₄(H₂O)₂] + C₂H₈O₇P₂ ⇌ [Zr(C₂H₅O₇P₂)(OH)(H₂O)₄] + H₂O.", "ωB97M-V": 19.1, "PBE0-D3(BJ)": 17.3, "r²SCAN-D4": 18.0, "LC-ωPBE-D3(BJ)": 19.4}], "agreement": {"margin": 0.5, "all methods": {"on_each_member's_sign": {"agree": 2, "disagree": 0}, "on_each_pair's_order": {"agree": 1, "disagree": 0}}, "PBE0-D3(BJ) against ωB97M-V": {"on_each_member's_sign": {"agree": 2, "disagree": 0}, "on_each_pair's_order": {"agree": 1, "disagree": 0}, "mean_difference": -0.65, "mean_absolute_difference_as_percent_of_the_mean_size": 6.5, "mean_absolute_difference_in_changes_between_members_as_percent_of_their_mean_size": 79.3}, "r²SCAN-D4 against ωB97M-V": {"on_each_member's_sign": {"agree": 2, "disagree": 0}, "on_each_pair's_order": {"agree": 1, "disagree": 0}, "mean_difference": -1.35, "mean_absolute_difference_as_percent_of_the_mean_size": 7.6, "mean_absolute_difference_in_changes_between_members_as_percent_of_their_mean_size": 17.2}, "LC-ωPBE-D3(BJ) against ωB97M-V": {"on_each_member's_sign": {"agree": 2, "disagree": 0}, "on_each_pair's_order": {"agree": 1, "disagree": 0}, "mean_difference": 1.3, "mean_absolute_difference_as_percent_of_the_mean_size": 7.4, "mean_absolute_difference_in_changes_between_members_as_percent_of_their_mean_size": 69.0}}}, {"quantity": "the product's shortest bond from the centre to that ligand, in Å", "methods_and_checks": ["B3LYP-D4 in C-PCM water, with no outer waters. Each species' form was chosen by ωB97M-V, allowing for outer waters, and so needn't be its lowest without them, or in another method."], "members": [{"member": "q = +2", "note": "In [Zr(C₂H₆O₇P₂)(H₂O)₆]²⁺.", "B3LYP-D4": 2.065}, {"member": "q = 0", "note": "In [Zr(C₂H₅O₇P₂)(OH)(H₂O)₄].", "B3LYP-D4": 2.138}]}]}